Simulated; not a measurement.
{"formula": "Mg8Ag2In", "space_group": "Imm2", "property": "electric field gradients and quadrupole couplings", "method": {"name": "r²SCAN", "program": "dft", "known_error": "In our tests on 74 crystals, 83 quadrupole couplings of various elements lay typically 10% from the measured ones, and within 25% four times in five, though small ones can be far off."}, "notes": ["The gradients are for atoms at rest. Vzz is the tensor's principal value of largest size. A coupling is the size of eQVzz/h, for the isotope's tabulated quadrupole moment Q (Stone, IAEA, INDC(NDS)-0833, 2021). A site's number counts its element's sites in the structure's order.", "Spin–orbit coupling is left out, which can move the gradients at and beside In. In our tests it moved some heavy elements' by next to nothing, and Bi's in Bi₂Se₃ by over half."], "caution": "Some of these results are doubtful; see the notes after them.", "values": {"sites": {"Mg1": {"Vzz_1e21_V_per_m2": 0.59, "asymmetry": 0.57, "isotope": "25Mg", "quadrupole_coupling_size_MHz": 2.82, "highest_NQR_line_MHz": 0.801}, "Mg2": {"Vzz_1e21_V_per_m2": 0.6, "asymmetry": 0.14, "isotope": "25Mg", "quadrupole_coupling_size_MHz": 2.86, "highest_NQR_line_MHz": 0.856}, "Mg3": {"Vzz_1e21_V_per_m2": 0.19, "asymmetry": 0.11, "isotope": "25Mg", "quadrupole_coupling_size_MHz": 0.93, "highest_NQR_line_MHz": 0.278}, "Mg4": {"Vzz_1e21_V_per_m2": 1.35, "asymmetry": 0.37, "isotope": "25Mg", "quadrupole_coupling_size_MHz": 6.48, "highest_NQR_line_MHz": 1.89}, "Mg5": {"Vzz_1e21_V_per_m2": 1.19, "asymmetry": 0.74, "isotope": "25Mg", "quadrupole_coupling_size_MHz": 5.74, "highest_NQR_line_MHz": 1.59}, "Ag": {"Vzz_1e21_V_per_m2": 2.66, "asymmetry": 0.43}, "In": {"Vzz_1e21_V_per_m2": -3.07, "asymmetry": 0.05, "Vzz_axis": "along a", "isotope": "115In", "quadrupole_coupling_size_MHz": 57.2, "highest_NQR_line_MHz": 9.54}}}, "structure": {"cell": {"a": 4.737, "b": 14.146, "c": 6.926}, "sites": [["Mg", "2a", 0, 0, 0], ["Mg", "2b", 0, 0.5, 0.2105], ["Mg", "4d", 0, 0.1647, 0.6858], ["Mg", "4d", 0, 0.2034, 0.1419], ["Mg", "4d", 0, 0.3794, 0.8444], ["Ag", "4d", 0, 0.3404, 0.4419], ["In", "2a", 0, 0, 0.421]], "relaxed_in": "r²SCAN", "starting_structure": "a calculated one from the Alexandria database"}, "ground_state": {"method": "r²SCAN", "program": "dft", "energy_above_hull_meV_per_atom": 34, "magnetic_order": "none"}, "notes_on_the_results": {"notes": ["At In, a coarser mesh of k-points changes the gradient by 9%.", "By Löwdin's projections, In's p orbital along the axis of Vzz holds 1.36 electrons, and the two across it 1.33 each on average. These counts move charge from anions to cations, so they compare only between sites with like neighbours, and to about 0.03 electron. In our tests an imbalance of under 0.2 electron followed the gradient poorly.", "At Mg1, Mg2, Mg3, Mg4, Mg5 and Ag, a coarser mesh of k-points may change the gradient by up to a quarter, or by 0.04 × 10²¹ V/m² where it is small.", "The remaining notes are on the crystal's structure and ground state.", "The crystal's relaxation began in space group C2 with 11 atoms in the primitive cell, and ended within 0.03 Å of the higher symmetry of space group Imm2."]}, "run_times": {"this_property": ["r²SCAN single point with electric field gradients, 2 runs (11 atoms): 20 s (384 k-points) and 36 s (880 k-points) on 16 vCPUs (AMD EPYC).", "r²SCAN single point (11 atoms, 384 k-points): 29 s on 16 vCPUs (AMD EPYC).", "Together these used 23 vCPU-minutes."]}}